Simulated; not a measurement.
{"formula": "Sr6PS4", "space_group": "Cmcm", "property": "Bader charges", "method": {"name": "r²SCAN+rVV10, with Bader's analysis of the density", "program": "our DFT code", "known_error": "In our tests on over 100 crystals, our DFT code's and VASP's mean charges of an element differed by 0.01 e in the median, and by about 0.3 e at most, in perchlorates, where our DFT code's match a calculation with all the electrons."}, "notes": ["Sites are numbered by element in the order of the structure's list, and are given only where an element's atoms differ by 0.05 e or more.", "A Bader charge is not an oxidation state: in a salt it's usually smaller, and in an alloy it also counts how the atoms share the space.", "Our own script averages the atoms' charges, and gives any maximum of the density on a bond between two like atoms of a non-metal or metalloid to those atoms.", "Electrons between the atoms, as in an electride, count as an atom's unless the density has a maximum there.", "The remaining notes are on the crystal's structure and ground state.", "r²SCAN+rVV10 can give a metal moments that are too large, or that the real one lacks, and can choose the wrong order."], "caution": "The crystal's structure or ground state is in some doubt; see the notes after the results.", "values": {"mean_charges_e": {"Sr": 1.43, "P": -2.1, "S": -1.55}, "charges_of_unlike_sites_e": {"Sr1": 1.51, "Sr2": 1.34, "Sr3": 1.5, "Sr4": 1.36}, "mean_basin_volumes_Å3": {"Sr": 20.6, "P": 46.9, "S": 35.6}, "electrons_outside_the_atoms_per_formula_unit": 0.3}, "structure": {"cell": {"a": 4.266, "b": 13.935, "c": 21.452}, "sites": [["Sr", "4a", 0, 0, 0], ["Sr", "4c", 0, 0.1816, 0.25], ["Sr", "8f", 0, 0.2739, 0.5855], ["Sr", "8f", 0, 0.4527, 0.1682], ["P", "4c", 0, 0.8412, 0.25], ["S", "8f", 0, 0.092, 0.1238], ["S", "8f", 0, 0.362, 0.043]], "relaxed_in": "r²SCAN+rVV10", "starting_structure": "a calculated one from the Alexandria database"}, "ground_state": {"method": "r²SCAN+rVV10", "program": "our DFT code", "energy_above_hull_meV_per_atom": 52, "magnetic_order": "ferromagnetic", "kind_of_order_is_decided_in_this_method": false}, "notes_on_the_results": {"notes": ["The density has maxima away from the nuclei, whose 0.30 electrons per formula unit belong to no atom.", "The remaining notes are on the crystal's structure and ground state.", "The magnetic order is undecided, since a rougher run with opposed spins, which are slight within the atomic spheres, ended near or below parallel spins and wasn't followed up.", "The ground state's bands, in r²SCAN+rVV10, touch or overlap only slightly, and that functional can close a real gap."]}, "run_times": {"this_property": ["Our DFT code, r²SCAN+rVV10 single point with Bader charges (22 atoms, 160 k-points, spin-polarised): 2.4 min on 16 vCPUs (Intel Xeon)."]}}